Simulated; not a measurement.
{"formula": "Co2ZnAl", "space_group": "P4/mmm", "property": "altermagnetism and spin splitting", "method": {"name": "r²SCAN", "program": "dft", "known_error": "Its classing of a given order agreed with a second analysis for all 137 antiferromagnets in our tests, so it is as sure as the calculated order and structure."}, "notes": ["The remaining notes are on the crystal's structure and ground state.", "r²SCAN puts the magnetic metals Cr, Fe and Co too low in energy beside many of their compounds, so one that has been made can seem unstable, most of all where that element is among its competing phases.", "r²SCAN can give a metal moments that are too large, or that the real one lacks, and can choose the wrong order."], "caution": "The crystal's structure or ground state is in some doubt; see the notes after the results.", "structure": {"cell": {"a": 4.069, "c": 2.808}, "sites": [["Co", "2e", 0, 0.5, 0.5], ["Zn", "1a", 0, 0, 0], ["Al", "1c", 0.5, 0.5, 0]], "relaxed_in": "r²SCAN", "starting_structure": "a calculated one from the Alexandria database"}, "values": {"is_altermagnet": false, "largest_spin_moment_within_a_sphere_μB": 1.09, "best_other_order_less_best_altermagnet_meV_per_magnetic_atom": -5.6}, "ground_state": {"method": "r²SCAN", "program": "dft", "energy_above_hull_meV_per_atom": 102, "magnetic_order": "antiferromagnetic"}, "notes_on_the_results": {"notes": ["In the calculated order, spins are opposed in all of the Co–Co pairs at 2.81 Å and in half at 2.88 Å. The real crystal's pattern can be another.", "It isn't an altermagnet, since a translation takes one spin's atoms to the other's, which makes the two spins' bands the same at every k-point. Of the orders that were searched, the best altermagnet lies 5.6 meV per Co higher. The two oppose about the same shares of the near pairs of spins, so a list of orders by those shares may show them as one.", "The remaining notes are on the crystal's structure and ground state.", "Another structure of this formula, one built by analogy with a form of Rh₂ZnAl, in space group Fm-3m, lies 6 meV per atom below the crystal.", "In its magnetic order, a distortion strains the crystal by up to 2.6%, which is averaged out in the structure that is given."]}}